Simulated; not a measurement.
{"reaction": "[RuO₃(OH)(H₂O)] + H⁺ + e⁻ ⇌ [RuO(OH)₄]", "what": "Reduction of Ru(VII) with only water's ligands, at a net charge of 0, to Ru(VI), with a proton for each electron", "about": "An equilibrium in water at 25 °C and infinite dilution, of the sort that decides what wet etches, cleans and polishes dissolve and keep in solution. A complex here has one central atom, and is given in its lowest form found, with whatever number of bound waters that has. Ions and ligands are crossed to fill series, so many of these species would really precipitate, polymerise or react further, or form too slowly to be seen, and none of that is considered.", "series": ["Reduction of M(VII) with only water's ligands, at a net charge of 0, to M(VI), with a proton for each electron", "Reduction of Ru(VII) with only water's ligands, at a net charge of q, to Ru(VI), with a proton for each electron"], "method": {"solvent": "There are two models of the water, both inside a continuum. The fuller one gives each solute 12 explicit outer waters, beyond any that are bound to its centre. The other has no outer waters. The continuum has no hydrogen bonds, and hydrates small or highly charged ions too weakly, so without outer waters a reaction that neutralises charge is often too favourable by many powers of ten.", "structures": "The learned potential OrbMol-v2, with a cheap continuum and corrections from DFT, searched the number of bound waters, the donors, the protons' places, the shape and the conformation. The lowest forms were then relaxed in B3LYP-D4 by PySCF, in C-PCM water with SMD's radii, with def2-SVP on H to F, def2-TZVP on heavier atoms (less the main groups' f functions), and diffuse functions on N, chalcogens and halogens. They were ranked by their free energy in ωB97M-V, the main method, less 8 kJ/mol for each bound water, which is our estimate of its gain from outer waters. The lowest was given outer waters, as were any close second and any likely form with one or two more bound waters, which may last only among outer ones. The lowest of those was then taken, by that method and the potential's vibrations, or by DFT's own where those were in doubt. It's used in every method. The model with no outer waters uses the form from which that cluster was begun, which needn't be its own lowest. Except under its clusters, a species is described below as it is with no outer waters.", "outer_waters": "The learned potential searched about 250 arrangements of the outer waters on that form, and B3LYP-D4 relaxed the whole of the likeliest cluster in which the solute keeps its protons and ligands. Its vibrations are from one-sided differences of DFT's forces, less the potential's estimate of their anharmonic error. A solute X has the chemical potential of X(H₂O)₁₂, less that of (H₂O)₁₂ at a twelfth of the liquid's concentration. One minimum so stands for the liquid's many arrangements. Bound waters may come off as it relaxes, which leaves more than 12 outer ones, and those further ones are subtracted at water's own chemical potential. The solute's conformation isn't searched again among the waters, so it may keep an inner hydrogen bond that they would really open. A free ligand, or an ion with only water's ligands, usually has the mean of two or three independent searches. Any CCSD(T) value with outer waters is ωB97M-V's, plus what CCSD(T) changes in the reaction without them, in which each proton is for this counted as H₃O⁺ less H₂O. There is none if a species has another form among the waters.", "free_energies": "All methods share the terms for nuclear motion: a rigid rotor with B3LYP-D4's unscaled harmonic vibrations, from differences of its forces, with Grimme's free-rotor entropy for modes under about 100 cm⁻¹. Small imaginary wavenumbers, which waters' nearly free turns often give, count as real. The terms include the spin's multiplicity and the symmetry number, which for a complex and its clusters is that of its donors on the nearest ideal polyhedron, halved if it's chiral and its ligand isn't. A linear complex has the whole molecule's, if that is larger. Other forms, conformers and orbital degeneracy aren't counted. Solutes are at 1 mol/L, and water is the pure liquid.", "stand_ins": "So it searched again, with a closed-shell element standing in for the centre, for the outer waters of [RuO₃(OH)(H₂O)], and for the outer waters of [RuO(OH)₄]. DFT relaxed both results with the real element, and the second was taken if it was clearly lower or a new form.", "energies": "Final energies are single points by PySCF, in the def2-TZVPD basis with density fitting, in SMD's continuum of water at 25 °C, with SMD18's radii for Br and I and at least 2 Å for each metal. Elements past Kr have def2's scalar-relativistic core potentials, and there is no other relativity, no spin–orbit coupling and no counterpoise correction. The second continuum is C-PCM, with 1.2 times the van der Waals radii (1.32 Å for H, and at least 2.4 Å for metals) and no surface tensions. The values in a vacuum are on the same structures. There most ions with two or more negative charges don't bind their last electrons, which only the basis holds in. Open shells are unrestricted. Several fillings of the centre's open shell were tried where its levels lie close.", "water": "With outer waters, a water molecule's chemical potential is the step from (H₂O)₁₂ to (H₂O)₁₃, by the means of about 16 searches of each. Without them, it's that of one molecule in the continuum, at 55.34 mol/L.", "electrons": "The electron is at the standard hydrogen electrode, with H₂ gas at 1 bar calculated in the same method.", "properties": "Charges, spins and Wiberg's bond orders are of ωB97M-V's orbitals in SMD, in intrinsic atomic orbitals that are built on the free atoms' Hartree–Fock orbitals. The frontier levels are that calculation's too, where the lowest empty one is often a diffuse state, and the dipole is about the centre of mass.", "tests": "Of 464 species that were searched again with twice the starts, 13 came out over 14 kJ/mol lower with outer waters, which is 2.5 powers of ten in a constant, and 13 as much higher. The largest fall was 25 kJ/mol. Of 925 searches of outer waters on ions that had several, 1 ended over 25 kJ/mol above their middle one, or the lower of two. Such a stray is left out, but wouldn't be noticed in a complex with a ligand, which nearly always has only one. In 189 reactions with no outer waters, ωB97M-V/def2-QZVPPD was 2.9 kJ/mol from the main method on average (4.2% of their free energies' mean size). In 189 reactions with no outer waters, ωB97M-V by Psi4 was 0.9 kJ/mol from the main method on average (1.3% of their free energies' mean size).", "runs": "The runs below include those on rival forms, whose warnings needn't apply to the forms that are used."}, "doubts": ["Some of these results are doubtful; see the notes after them."], "results": [{"model": "with 12 outer waters", "equation": "[RuO₃(OH)(H₂O)] + H⁺ + e⁻ ⇌ [RuO(OH)₄]", "known_error": "Against 76 potentials that were measured, or follow from measured constants, ωB97M-V's values with 12 outer waters were 0.20 V off on average (34% of their mean size), with a mean error of +0.12. The other methods' average misses were: PBE0-D3(BJ) 0.19, r²SCAN-D4 0.31, CCSD(T) 0.08 (on 12). Between like-charged cases that differ only in the ion or the ligand, the 104 changes were off by 35% of their measured mean size, and 96% of the 83 of 0.2 V or more had the right sign. Within one oxidation state, the 46 changes were off by 14% of their measured mean size, and 100% of the 35 of 0.2 V or more had the right sign. The check of ωB97M-V, whose marks were 0.3 V, 50% and 85%, was passed. For the 4 with this case's charges, the mean error was +0.08. For the 47 with only water's ligands, the mean error was +0.14, with a standard deviation of 0.27. Too few have this ion to give an error for those.", "scatter": "Independent searches of one solute's outer waters scatter by about 6 kJ/mol, which here is a standard deviation of about 0.05 in the value.", "standard potential against the hydrogen electrode, in V": {"ωB97M-V": 1.82, "PBE0-D3(BJ)": 1.57, "r²SCAN-D4": 1.23}, "agreement": "The 3 methods agree in sign, and span 0.59, or 32% of ωB97M-V's value. They share the structures and the model of the water, whose errors aren't in that spread."}, {"model": "with no outer waters", "equation": "[RuO₃(OH)(H₂O)] + H⁺ + e⁻ ⇌ [RuO(OH)₄]", "known_error": "Against 76 potentials that were measured, or follow from measured constants, ωB97M-V's values with no outer waters were 0.47 V off on average (83% of their mean size), with a mean error of +0.43. The other methods' average misses were: PBE0-D3(BJ) 0.36, r²SCAN-D4 0.27, LC-ωPBE-D3(BJ) 0.44, CCSD(T) 0.29 (on 12). Between like-charged cases that differ only in the ion or the ligand, the 104 changes were off by 29% of their measured mean size, and 99% of the 83 of 0.2 V or more had the right sign. Within one oxidation state, the 46 changes were off by 18% of their measured mean size, and 100% of the 35 of 0.2 V or more had the right sign. The check of ωB97M-V, whose marks were 0.3 V, 50% and 85%, was missed. For the 4 with this case's charges, the mean error was +0.25. For the 47 with only water's ligands, the mean error was +0.43, with a standard deviation of 0.37. Too few have this ion to give an error for those.", "standard potential against the hydrogen electrode, in V": {"ωB97M-V": 2.01, "PBE0-D3(BJ)": 1.74, "r²SCAN-D4": 1.35, "LC-ωPBE-D3(BJ)": 1.99}, "agreement": "The 4 methods agree in sign, and span 0.66, or 33% of ωB97M-V's value. They share the structures and the model of the water, whose errors aren't in that spread.", "in_another_continuum": {"ωB97M-V in C-PCM": 2.04}}], "change_per_unit_of_pH_V": -0.059, "free_energy's_parts_kJ_per_mol, with H₂ as the reductant": {"ωB97M-V energy in a vacuum": -263.1, "ωB97M-V SMD solvation": 28.4, "B3LYP-D4 nuclear motion, with spin and symmetry": 41.1, "total with no outer waters": -193.6, "ωB97M-V change to the model with outer waters": 17.6, "total with 12 outer waters": -175.9}, "species": [{"species": "[RuO₃(OH)(H₂O)]", "spin": "doublet", "spins_tried": ["doublet"], "ωB97M-V_⟨S²⟩": 0.762, "coordination_number": 5, "shape": "trigonal bipyramidal", "opposite_each_other": ["H₂O and OH"], "bonds_to_the_centre": [{"donor": "O", "B3LYP-D4_lengths_Å": [1.691, 1.692, 1.733], "ωB97M-V_bond_orders": [1.39, 1.39, 1.3]}, {"donor": "OH", "B3LYP-D4_lengths_Å": [1.889], "ωB97M-V_bond_orders": [0.68]}, {"donor": "H₂O", "B3LYP-D4_lengths_Å": [2.287], "ωB97M-V_bond_orders": [0.17]}], "ωB97M-V_charges_e": {"Ru": 1.92, "O, on average": -0.56, "H₂O": 0.14, "OH": -0.36}, "ωB97M-V_spin_on_the_centre": 0.34, "most_positive_proton": {"on": "O", "ωB97M-V_charge_e": 0.436, "B3LYP-D4_bond_length_Å": 0.973}, "ωB97M-V_levels_eV": {"highest filled": -10.285, "lowest empty": -2.412}, "ωB97M-V_dipole_D": 5.15, "ωB97M-V_SMD_solvation_energy_kJ_per_mol": -78.2, "B3LYP-D4_zero_point_energy_kJ_per_mol": 124.7, "symmetry_number": 3, "searched": {"relaxations by the learned potential": 396, "constitutions ranked by DFT": 13, "forms that DFT began to relax": 12}, "other_forms": [{"form": "[RuO₃(OH)]", "spin": "doublet", "shape": "tetrahedral", "donors": {"OH": 1, "O": 3}, "free_energy_above_it_with_no_outer_waters_kJ_per_mol": {"ωB97M-V": -4.1, "PBE0-D3(BJ)": -5.1, "r²SCAN-D4": 3.6, "LC-ωPBE-D3(BJ)": -7.1}}], "B3LYP-D4_harmonic_wavenumbers_cm⁻¹": "131 168 176 197 249 268 284 295 330 340 591 623 726 841 864 920 1007 1594 3721 3724 3800", "B3LYP-D4_atoms_Å": "Ru 0.000 0.000 0.000; O -0.517 0.110 1.607; O 0.379 -1.618 -0.493; O 2.047 0.051 1.020; O 0.735 1.186 -0.956; O -1.704 0.031 -0.816; H 2.762 -0.138 0.388; H 2.119 -0.639 1.703; H -1.887 -0.812 -1.270", "forms_compared_with_outer_waters": {"about": "Each is from its own search, and as DFT left it. Their free energies are by ωB97M-V and the learned potential's vibrations, and are unsure by about 10 kJ/mol. ", "forms": [{"form": "[RuO₃(OH)(H₂O)]", "spin": "doublet", "shape": "trigonal bipyramidal", "donors": {"O": 3, "H₂O": 1, "OH": 1}, "free_energy_kJ_per_mol": 0}, {"form": "[RuO₃(OH)]", "spin": "doublet", "shape": "tetrahedral", "donors": {"OH": 1, "O": 3}}]}, "its_clusters_with_outer_waters": [{"hydrogen_bonds_given_to_the_outer_waters": 3, "hydrogen_bonds_taken_from_them": 2, "ωB97M-V_charge_on_them_e": 0.16, "B3LYP-D4_bonds_to_the_centre_Å": {"O": [1.69, 1.71, 1.726], "OH": [1.935], "H₂O": [2.164]}, "ωB97M-V_chemical_potential_less_that_with_no_outer_waters_kJ_per_mol": -7.6}, {"hydrogen_bonds_given_to_the_outer_waters": 3, "hydrogen_bonds_taken_from_them": 2, "ωB97M-V_charge_on_them_e": 0.16, "B3LYP-D4_bonds_to_the_centre_Å": {"O": [1.686, 1.707, 1.73], "OH": [1.913], "H₂O": [2.198]}, "ωB97M-V_chemical_potential_less_that_with_no_outer_waters_kJ_per_mol": 6.7}], "the_first_cluster's_B3LYP-D4_atoms_Å": "Ru 0.000 0.000 0.000; O -0.686 1.495 0.522; O -0.085 -1.404 0.936; O 1.697 0.490 1.250; O 1.041 0.212 -1.339; O -1.547 -0.400 -1.092; H 2.214 1.250 0.819; H 2.327 -0.292 1.240; H -1.288 -1.072 -1.787; O -3.659 -1.293 0.433; H -2.923 -0.967 -0.136; H -4.443 -1.252 -0.134; O 3.297 -1.623 1.077; H 4.163 -1.503 1.495; H 3.483 -1.685 0.106; O 0.159 2.844 -3.236; H -0.021 3.527 -3.900; H -0.729 2.449 -3.018; O 3.041 2.386 0.054; H 2.367 3.018 -0.311; H 3.418 1.934 -0.735; O 2.099 1.139 -4.110; H 2.361 1.443 -4.992; H 1.367 1.744 -3.823; O 1.776 -1.626 -3.763; H 2.404 -1.761 -3.021; H 1.833 -0.660 -3.940; O -2.233 1.799 -2.536; H -2.761 1.487 -3.287; H -2.029 0.985 -2.009; O 1.138 4.058 -0.923; H 1.521 4.918 -1.205; H 0.783 3.648 -1.745; O -0.754 -2.188 -2.928; H 0.166 -1.974 -3.242; H -1.300 -2.199 -3.728; O 3.685 -1.664 -1.640; H 3.907 -0.716 -1.827; H 4.473 -2.167 -1.897; O 4.013 0.998 -2.169; H 4.868 1.301 -2.510; H 3.369 1.114 -2.915; O 2.259 6.527 -1.617; H 1.827 6.945 -2.379; H 3.188 6.444 -1.884"}, {"species": "[RuO(OH)₄]", "spin": "singlet", "spins_tried": ["triplet", "singlet"], "coordination_number": 5, "shape": "distorted square pyramidal", "bonds_to_the_centre": [{"donor": "O", "B3LYP-D4_lengths_Å": [1.636], "ωB97M-V_bond_orders": [1.68]}, {"donor": "OH", "B3LYP-D4_lengths_Å": [1.892, 1.893, 1.893, 1.893], "ωB97M-V_bond_orders": [0.7, 0.7, 0.7, 0.7]}], "ωB97M-V_charges_e": {"Ru": 1.88, "OH, on average": -0.37, "O": -0.41}, "most_positive_proton": {"on": "O", "ωB97M-V_charge_e": 0.408, "B3LYP-D4_bond_length_Å": 0.976}, "ωB97M-V_levels_eV": {"highest filled": -11.274, "lowest empty": -1.442}, "ωB97M-V_dipole_D": 0.6, "ωB97M-V_SMD_solvation_energy_kJ_per_mol": -49.8, "B3LYP-D4_zero_point_energy_kJ_per_mol": 158.2, "symmetry_number": 4, "searched": {"relaxations by the learned potential": 660, "constitutions ranked by DFT": 39, "forms that DFT began to relax": 20}, "other_forms": [{"form": "[RuO₂(OH)₂(H₂O)]", "spin": "triplet", "shape": "trigonal bipyramidal", "donors": {"O": 2, "OH": 2, "H₂O": 1}, "free_energy_above_it_with_no_outer_waters_kJ_per_mol": {"ωB97M-V": 28.6, "PBE0-D3(BJ)": 22.5, "r²SCAN-D4": 25.8, "LC-ωPBE-D3(BJ)": 19.2}}], "B3LYP-D4_harmonic_wavenumbers_cm⁻¹": "113 265 269 271 310 340 342 505 519 521 562 595 641 642 665 992 1010 1024 1026 1041 3695 3696 3699 3700", "B3LYP-D4_atoms_Å": "Ru 0.000 0.000 0.000; O -1.298 0.203 -1.363; O 1.033 -0.727 -1.409; O 0.833 -1.367 1.011; O -1.505 -0.455 1.052; O 0.584 1.463 0.442; H -2.186 0.231 -0.957; H -1.214 -1.005 1.805; H 1.589 -1.723 0.506; H 0.610 -0.507 -2.261", "forms_compared_with_outer_waters": {"about": "Each is from its own search, and as DFT left it. Their free energies are by ωB97M-V and the learned potential's vibrations, and are unsure by about 10 kJ/mol. ", "forms": [{"form": "[RuO(OH)₄]", "spin": "singlet", "shape": "square pyramidal", "donors": {"OH": 4, "O": 1}, "free_energy_kJ_per_mol": 0}, {"form": "[RuO₂(OH)₂(H₂O)]", "spin": "triplet", "shape": "trigonal bipyramidal", "donors": {"O": 2, "OH": 2, "H₂O": 1}, "free_energy_kJ_per_mol": 9}]}, "its_clusters_with_outer_waters": [{"hydrogen_bonds_given_to_the_outer_waters": 3, "hydrogen_bonds_taken_from_them": 4, "ωB97M-V_charge_on_them_e": 0.06, "B3LYP-D4_bonds_to_the_centre_Å": {"O": [1.637], "OH": [1.889, 1.89, 1.891, 1.909]}, "ωB97M-V_chemical_potential_less_that_with_no_outer_waters_kJ_per_mol": 18.0}, {"hydrogen_bonds_given_to_the_outer_waters": 4, "hydrogen_bonds_taken_from_them": 5, "ωB97M-V_charge_on_them_e": 0.05, "B3LYP-D4_bonds_to_the_centre_Å": {"O": [1.636], "OH": [1.89, 1.891, 1.895, 1.902]}, "ωB97M-V_chemical_potential_less_that_with_no_outer_waters_kJ_per_mol": 11.6}, {"hydrogen_bonds_given_to_the_outer_waters": 3, "hydrogen_bonds_taken_from_them": 5, "ωB97M-V_charge_on_them_e": 0.02, "B3LYP-D4_bonds_to_the_centre_Å": {"O": [1.636], "OH": [1.887, 1.889, 1.899, 1.905]}, "ωB97M-V_chemical_potential_less_that_with_no_outer_waters_kJ_per_mol": 22.0}], "the_first_cluster's_B3LYP-D4_atoms_Å": "Ru 0.000 0.000 0.000; O -1.281 0.586 -1.260; O 1.108 -0.157 -1.525; O 0.828 -1.615 0.526; O -1.513 -0.800 0.846; O 0.534 1.249 0.914; H -2.210 0.569 -0.890; H -1.180 -1.502 1.436; H 1.657 -1.819 0.007; H 0.798 0.453 -2.254; O 0.677 -2.247 -3.379; H 0.974 -1.633 -2.673; H -0.302 -2.107 -3.378; O 1.314 -0.532 -5.454; H 1.104 -1.246 -4.804; H 0.702 -0.674 -6.192; O -4.714 -0.796 -2.821; H -3.797 -1.001 -3.108; H -5.009 -1.625 -2.370; O -3.906 0.697 -0.639; H -4.145 0.185 0.149; H -4.274 0.180 -1.399; O -0.327 -4.167 0.055; H 0.263 -4.415 -0.691; H 0.036 -3.305 0.350; O 0.615 1.434 -3.661; H 0.817 0.797 -4.390; H -0.327 1.642 -3.762; O -6.396 0.001 -4.861; H -5.779 -0.316 -4.158; H -6.211 -0.568 -5.623; O -5.248 -3.079 -1.372; H -5.434 -3.879 -1.887; H -4.297 -3.151 -1.115; O 1.492 -4.445 -2.041; H 1.776 -5.192 -2.589; H 1.156 -3.748 -2.662; O -1.965 -1.501 -3.087; H -2.184 -2.100 -2.331; H -1.659 -0.690 -2.628; O -2.582 -2.874 -0.794; H -1.835 -3.475 -0.544; H -2.418 -2.077 -0.249; O 3.049 -2.630 -0.636; H 3.505 -2.078 -1.290; H 2.623 -3.346 -1.164"}], "notes_on_the_results": {"doubts": ["[RuO₃(OH)(H₂O)]: In a cluster with outer waters: Its ⟨S²⟩ is 1.04 in ωB97M-V, against a pure state's 0.75.", "[RuO₃(OH)(H₂O)]: In a cluster with outer waters: Its ⟨S²⟩ is 0.95 in ωB97M-V, against a pure state's 0.75.", "[RuO(OH)₄]: In a cluster with outer waters: It has an imaginary wavenumber of 113i cm⁻¹, which was counted as real, so it may not be a minimum."]}, "run_times": ["a search by a learned potential (OrbMol-v2, with a cheap continuum), with single points by B3LYP-D4 in C-PCM water in PySCF, 4 runs (3 to 13 atoms): 18 to 160 s each on 8 vCPUs (AMD EPYC).", "relaxation of the likeliest forms by B3LYP-D4 in C-PCM water, in PySCF, 6 runs (9 to 13 atoms): 38 to 467 s each on 8 vCPUs (AMD EPYC, Intel Xeon).", "a search by a learned potential (OrbMol-v2, with a cheap continuum), with single points and forces by B3LYP-D4 in C-PCM water in PySCF, 5 runs (12 to 13 atoms): 103 to 209 s each on 8 vCPUs (AMD EPYC, Intel Xeon).", "relaxation of the likeliest forms by B3LYP-D4 in C-PCM water, in PySCF, 2 runs (3 to 10 atoms): 17 to 259 s each on 4 vCPUs (AMD EPYC, Intel Xeon).", "vibrations by B3LYP-D4 in C-PCM water, in PySCF, 6 runs (2 to 10 atoms): 5 to 292 s each on 4 vCPUs (AMD EPYC, Intel Xeon).", "def2-TZVPD single points in PySCF, in four functionals in SMD water, and in ωB97M-V also in C-PCM and a vacuum, 12 runs (2 to 13 atoms): 5 to 493 s each on 4 vCPUs (AMD EPYC, Intel Xeon).", "a search of outer waters by a learned potential (OrbMol-v2, with a cheap continuum), 10 runs (42 to 46 atoms): 585 to 1,074 s each on 32 vCPUs (AMD EPYC, Intel Xeon).", "relaxation with outer waters by B3LYP-D4 in C-PCM water, in PySCF, 20 runs (42 to 46 atoms): 502 to 6,299 s each on 16 vCPUs (AMD EPYC, Intel Xeon).", "a search of outer waters by a learned potential (OrbMol-v2, with a cheap continuum), with a closed-shell stand-in for the centre, 10 runs (42 to 46 atoms): 616 to 1,390 s each on 32 vCPUs (AMD EPYC, Intel Xeon).", "def2-TZVPD single points in PySCF, in three functionals in SMD water, 10 runs (42 to 46 atoms): 931 to 1,621 s each on 16 vCPUs (AMD EPYC, Intel Xeon).", "vibrations with outer waters by B3LYP-D4 in C-PCM water, in PySCF, 10 runs (45 to 46 atoms): 1,044 to 1,784 s each on 32 vCPUs (AMD EPYC, Intel Xeon).", "a search for forms with more bound waters by a learned potential (OrbMol-v2, with a cheap continuum), with single points by B3LYP-D4 in C-PCM water in PySCF (13 atoms): 35 s on 8 vCPUs (Intel Xeon).", "relaxation by B3LYP-D4 in C-PCM water, in PySCF (2 atoms): 17 s on 4 vCPUs (AMD EPYC)."]}